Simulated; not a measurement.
{"formula": "HgIn4P4S", "space_group": "R3m", "property": "point defect", "of": {"defect": "Mg on In's site", "site": ["In", "3a", 0, 0, 0.5969]}, "method": {"name": "r²SCAN+rVV10 supercell at one k-point, searched from several starting structures in PBEsol, corrected for its size, and set against HSE06's band edges", "program": "VASP 6.6.1, with our DFT code for the band edges and the permittivity, and pydefect 0.10.1 for the correction", "known_error": "Twenty-four acceptors' levels were 0.26 eV from measured ones on average, and mostly too deep; formation energies were 0.5 eV off for Schottky and Frenkel pairs, nearly all in halides, and a like calculation of neutral oxygen vacancies was 0.8 eV off."}, "notes": ["Charges from +1 to −1 were calculated, in a supercell of 70 atoms whose images lie 11.0 Å apart. There, at one mean-value k-point, away from Γ, VASP relaxed twelve defect structures with PBEsol, and then, with r²SCAN+rVV10, the best at each charge that the defect held. A relaxation stops, often at its first step in the second functional, once it is predicted to gain under 4 meV more in the first or 8 meV in the second, and that gain is counted. One that runs out of steps may have up to 50 meV left. The size correction (after Kumagai and Oba) uses a static permittivity of 13.1 to 15.1 by axis. Of three sites it is on the one that is lowest at a charge of −1, by 0.34 and 0.46 eV in PBEsol. Its other charges were started only there, and on another site its levels may differ. Of the four sites that In has, only three were calculated.", "Only the nearest neighbours are listed, so longer bonds may be left out.", "The remaining notes are on the crystal's structure and ground state.", "Without spin–orbit coupling, a narrow gap in r²SCAN+rVV10 of a compound of Sb, Te, Hg or Tl can be too wide as well as too narrow."], "values": {"host_band_gap_eV": 1.17, "stable_charges": [0, -1], "transition_levels": [{"charges": "0/-1", "above_valence_band_eV": 0.04, "below_conduction_band_eV": 1.13, "kind": "shallow acceptor"}], "formation_energy_with_fermi_level_at_valence_band_top_eV": {"+1": 2.61, "0": 2.15, "-1": 2.19}, "formation_energy_with_fermi_level_in_mid_gap_eV": 1.61, "growth_for_these_energies": {"favours_the_defect": "most", "chemical_potentials_from_elements_at_0_K_eV": {"Mg": -2.71, "In": -0.7}, "in_equilibrium_with": ["the phases into which the crystal would decompose, in its place", "elemental P", "solid InP from the Materials Project", "solid In₂S₃ from the Materials Project", "solid MgIn₂S₄ from the Materials Project"]}}, "structure": {"cell": {"a": 4.158, "c": 51.099}, "sites": [["Hg", "3a", 0, 0, 0], ["In", "3a", 0, 0, 0.1974], ["In", "3a", 0, 0, 0.3976], ["In", "3a", 0, 0, 0.5969], ["In", "3a", 0, 0, 0.7975], ["P", "3a", 0, 0, 0.0481], ["P", "3a", 0, 0, 0.2474], ["P", "3a", 0, 0, 0.4477], ["P", "3a", 0, 0, 0.8475], ["S", "3a", 0, 0, 0.6455]], "relaxed_in": "r²SCAN+rVV10", "starting_structure": "a calculated one, made by putting other elements into a structure from the Materials Project or the Crystallography Open Database and relaxing it with the learned potential PET-OMat"}, "ground_state": {"method": "r²SCAN+rVV10", "program": "our DFT code", "energy_above_hull_meV_per_atom": 26, "magnetic_order": "none"}, "notes_on_the_results": {"notes": ["Aligned by the mean electrostatic potential, HSE06's valence-band top lies 0.24 eV below r²SCAN+rVV10's, and its conduction-band bottom 0.16 eV above r²SCAN+rVV10's, whose gap is 0.77 eV with the supercell's settings. These values leave out spin–orbit coupling, which narrows the ground state's gap by 0.04 eV. Unless it is said below, a deep level stays put while those edges move, so its depth changes by that edge's shift.", "The level (0/−1) is shallow: no deeper state of its hole was found by a search that began in PBEsol, and a hydrogen-like model with a calculated band mass of 0.54 free-electron masses binds it by roughly 0.035 eV. No positive state was found to be stable in the gap (though the crossing (+1/−1) lies only 0.21 eV inside the valence band).", "At a charge of −1, it has 1 S at 2.40 Å and 3 P at 2.51 Å, where In had 1 S at 2.48 Å and 3 P at 2.54 Å.", "At a charge of +1 it or the atoms near it can rearrange, but the best such structure that was found misses being stable by 0.45 eV where it comes nearest: it has 3 P at 2.47 to 2.52 Å and 1 S at 2.51 Å, where In had 1 S at 2.48 Å and 3 P at 2.54 Å, and 2 S atoms have moved 1.0 to 1.1 Å off their sites, and two S have formed a bond of 2.11 Å.", "These energies put the crystal 26 meV per atom above its competing phases of other formulas, which is within the functional's error, so it is taken as level with them, which narrows the chemical potentials' range or fixes them."]}, "run_times": {"this_property": ["Our DFT code, r²SCAN single point, 2 runs (10 atoms): 12 s (49 k-points) and 19 s (196 k-points) on 4 vCPUs (AMD EPYC).", "Our DFT code, r²SCAN single point with band energies, 2 runs (10 atoms, 121 k-points): 11 s (bands at 3 k-points) and 28 s (bands at 72 k-points) on 4 vCPUs (AMD EPYC).", "Our DFT code, HSE06 single point with band energies (10 atoms, 100 k-points, bands at 1 k-point): 29 min on 16 vCPUs (AMD EPYC).", "Our DFT code, r²SCAN single point with band energies (10 atoms, 100 k-points, bands at 4 k-points): 9 s on 4 vCPUs (AMD EPYC).", "Our DFT code, r²SCAN DFPT Γ-point phonons, permittivity and Born charges with their ground state (10 atoms, 121 k-points, 800-point k-mesh for the density and further k-points of its own for the field's response): 1.8 min on 16 vCPUs (AMD EPYC).", "pydefect, finite-size charge corrections, 12 runs: 3 to 6 s each on 4 vCPUs (Intel Xeon), summing to 46 s.", "Its runs, timed or not, include those on the perfect crystal, and any on an element, but not those behind its hull of competing phases."]}}